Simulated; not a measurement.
{"material": "amorphous SiO₂/largely crystalline HfO₂ with an oxide layer of 75% P and 25% Dy", "family": "dipole layers between amorphous silica and largely crystalline hafnia", "design": {"dopant": "Dy", "codopant": "P", "share": 75}, "added_cations_1e14_per_cm2": {"Dy": 1.81, "P": 5.44}, "method": "Learned potentials made this structure. NEP89 quenched the two films, and PET-MAD relaxed them, and then, with every mass set to 25 u, melted the middle of the stack at 5000 K, held it at 3200 K for 4.5 ps, cooled it to 1400 K in 9 ps and then to 100 K, and relaxed it. r²SCAN in our DFT code at 500 eV (PAW, Γ point, dipole correction) then relaxed it for up to 12 steps, towards 0.12 eV/Å. Atoms tagged 0 stayed where the potentials put them, and those tagged 2 moved as one body. The undoped stacks' and crystalline oxides' values were calculated beforehand in our DFT code, with the same PAW files. A threshold shift is the vacuum step of a blank, which is the same stack with a layer of HfO₂, less this stack's. The learned potential is poor for open 4f shells, so it melted Y in place of Dy, and only the DFT relaxation tells the two apart. There Dy is trivalent, with its 4f electrons held in the core, so their levels are left out of the gap. In trials with P alone, no chain of bonds joined the silica to the hafnia in 3 of 16 cells. The shift of such a cell is that of two separate faces with the oxide between them, and not of a bonded gate stack.", "check_against_measurements": "This method missed its check: for six elements, differences between mean shifts were 0.32 V off, where 0.25 was allowed and predicting no change gives 0.44. That supports a large change's direction, and not its size. The other quantities are unchecked. Measured with Dy alone, in other stacks: about −0.25 V from a 1 nm cap, of which an unknown share reached the interface (Van Elshocht et al., Journal of Vacuum Science and Technology B 27, 209, 2009). No measured shift was compared for P.", "limits": "There is no silicon channel, gate metal or fixed charge, and the layer was put at the interface by hand. The potentials have no explicit long-range electrostatics. PET-MAD's energies favour large dipoles more than r²SCAN's do, so it probably exaggerates differences between layers. The slab's free faces can set its gap. The melt's height is fixed by an assumed volume for each oxide, which the added thickness mostly repeats.", "note": "This is one small glass. Its step scatters from glass to glass by 0.6 to 1.2 V, depending on the layer, so only the mean of many is a prediction. A state's shares are as our DFT code divides it among the atoms, and another division would give other shares.", "caution": "Some of these results are doubtful; see the notes after them.", "zero_of_the_shifts": "The blank only adds HfO₂ to HfO₂, which should shift nothing, yet its vacuum step lies 0.26 ± 0.05 V from that of the stack with no layer, for an unknown cause. So the zero of these shifts is unsure by about that much, and those from the blank were mostly more negative than the measured ones.", "threshold_shift_of_all_cells_V": {"mean": -0.463, "standard_error": 0.103, "cells": 126, "mean_from_the_stack_with_no_layer": -0.189}, "left_out_of_the_mean_because": "the gap was under 0.2 eV", "r2SCAN": {"vacuum_step_hafnia_less_silica_eV": -3.931, "slab_gap_eV": 0.031, "highest_filled_state_shares": {"O": 0.98, "Si": 0.02, "Hf": 0.0, "P": 0.0, "Dy": 0.0}, "lowest_empty_state_shares": {"O": 0.4, "Si": 0.0, "Hf": 0.6, "P": 0.0, "Dy": 0.0}, "threshold_shift_V": 2.304, "largest_force_left_eV_per_angstrom": 0.121, "dopants": {"Dy": {"effective_coordination_number": 4.64, "oxygen_bond_angstrom": 2.199, "share_of_its_oxygens_on_Si": 0.1, "share_of_its_oxygens_on_Hf": 0.4}, "P": {"effective_coordination_number": 3.71, "oxygen_bond_angstrom": 1.553, "share_of_its_oxygens_on_Si": 0.29, "share_of_its_oxygens_on_Hf": 0.33}}, "Si_O_Si_bridges": 44, "oxygens_on_one_Si": 9, "O_O_bonds": 1}, "structure_from_the_learned_potentials": {"cell_angstrom": [10.5, 10.5, 30.0], "elements": "O O O Si O Si Si Si O O O O O O Si O Si Si O O O O O O Si O Si O O Si Si Si O Si O O O Si Si O O O O O O O O Si O O O Si O Si O O O O O O Si O Si O Si O Si O Si O Si O O O O O O O Hf O O O O O O Hf Hf Hf O Hf O Hf O O Hf O O O O O O O O O O Hf O O Hf O O O O Hf O Hf Hf O O O O Hf O Hf O O Hf O O O Hf Hf O O Hf Hf Hf Hf O Hf Hf O O Hf O P O O P Dy O Dy O O O O O P P P O O O O O O O O O P", "tags": "10100011111111100111100011000101010111110011101110101110000000100111000011211211212212221111122212121121122211221111222221211221111121222221222111111111111111111111111111", "positions_angstrom": [[6.036, 7.604, 11.317], [4.009, 0.845, 5.719], [3.612, 3.699, 12.489], [4.506, 9.771, 5.834], [3.148, 3.468, 6.186], [2.521, 4.906, 6.782], [3.089, 5.01, 9.717], [9.051, 2.979, 9.252], [3.704, 8.599, 11.064], [1.765, 5.637, 10.369], [6.296, 3.526, 12.279], [1.565, 8.249, 9.615], [2.819, 3.404, 9.823], [8.445, 9.095, 10.113], [4.922, 10.475, 13.713], [4.399, 2.02, 8.079], [7.486, 9.611, 6.025], [4.122, 2.462, 9.617], [7.45, 3.687, 17.33], [4.033, 1.507, 10.943], [10.261, 5.419, 11.916], [7.993, 0.663, 5.884], [10.472, 0.589, 6.268], [8.596, 8.468, 5.611], [5.271, 9.015, 11.157], [6.894, 5.402, 10.329], [9.773, 7.464, 6.166], [3.448, 8.718, 5.122], [9.188, 4.302, 8.296], [3.676, 2.084, 12.443], [3.411, 1.947, 6.781], [6.588, 3.857, 10.7], [0.634, 7.739, 5.277], [10.027, 3.807, 11.998], [2.069, 1.305, 7.439], [2.328, 1.508, 13.068], [1.697, 10.052, 11.732], [2.101, 8.644, 11.097], [1.241, 6.052, 11.838], [10.126, 3.104, 10.518], [2.666, 6.396, 6.074], [0.243, 10.16, 8.664], [9.551, 8.326, 10.303], [5.341, 3.457, 9.824], [4.095, 0.322, 17.49], [9.349, 5.873, 6.094], [5.707, 9.788, 9.792], [1.998, 10.447, 13.291], [1.292, 7.629, 12.068], [8.902, 1.745, 8.162], [4.812, 1.578, 13.491], [9.834, 4.478, 6.807], [4.32, 5.79, 10.414], [7.272, 3.179, 13.508], [8.69, 3.642, 12.921], [1.863, 9.152, 6.962], [10.144, 7.732, 7.743], [6.03, 9.548, 5.252], [9.42, 3.087, 6.002], [0.948, 4.583, 6.956], [9.185, 1.55, 6.562], [3.348, 5.159, 8.14], [5.738, 6.536, 10.154], [7.209, 9.273, 7.588], [2.166, 7.961, 5.848], [5.668, 9.884, 12.429], [0.102, 8.598, 9.025], [7.735, 2.896, 10.158], [1.078, 0.036, 7.324], [4.611, 9.432, 7.431], [5.838, 8.989, 8.386], [5.655, 7.423, 8.774], [8.769, 2.521, 19.156], [3.143, 7.817, 20.98], [1.713, 4.296, 24.825], [7.38, 1.278, 16.395], [8.366, 0.778, 20.947], [4.152, 0.786, 24.875], [9.816, 0.662, 19.443], [5.863, 4.305, 21.029], [1.748, 2.549, 22.869], [7.621, 5.928, 16.406], [1.712, 0.796, 24.822], [6.965, 7.79, 24.826], [0.631, 0.766, 21.161], [5.59, 4.29, 23.352], [0.341, 4.292, 23.35], [8.258, 6.039, 24.45], [0.936, 4.27, 21.143], [7.293, 2.517, 20.704], [5.686, 9.552, 19.433], [1.922, 6.172, 20.782], [5.923, 6.169, 19.178], [4.155, 4.288, 24.876], [5.589, 0.788, 23.353], [9.402, 0.791, 24.878], [0.682, 3.282, 12.999], [1.75, 9.54, 22.868], [8.398, 7.704, 20.977], [9.405, 4.29, 24.875], [8.551, 9.474, 19.197], [0.599, 7.812, 21.226], [9.721, 2.543, 23.06], [5.956, 2.454, 19.151], [0.49, 6.094, 19.375], [8.256, 9.538, 24.451], [9.726, 9.544, 23.062], [4.473, 2.538, 23.062], [7.2, 9.546, 20.758], [3.445, 5.694, 19.548], [7.0, 6.041, 22.866], [9.724, 6.041, 23.056], [0.564, 9.436, 19.304], [4.924, 4.33, 19.073], [5.872, 7.728, 21.214], [10.013, 4.221, 19.544], [8.255, 2.54, 24.453], [4.474, 9.537, 23.06], [7.001, 9.535, 22.869], [6.964, 4.292, 24.822], [1.714, 7.789, 24.819], [4.665, 0.895, 19.452], [1.75, 6.037, 22.863], [9.797, 7.86, 19.548], [3.128, 9.361, 19.097], [4.475, 6.038, 23.06], [0.338, 0.794, 23.352], [5.879, 0.872, 21.195], [3.157, 0.708, 20.832], [3.515, 2.905, 19.563], [1.943, 9.517, 20.781], [1.968, 2.394, 20.746], [9.406, 7.789, 24.872], [8.491, 4.375, 20.872], [0.341, 7.79, 23.347], [5.593, 7.788, 23.353], [3.005, 6.038, 24.448], [3.004, 2.54, 24.451], [4.154, 7.788, 24.876], [7.188, 6.048, 20.767], [3.006, 9.537, 24.45], [6.998, 2.539, 22.87], [6.961, 0.789, 24.822], [4.602, 7.727, 19.509], [5.3, 4.717, 16.936], [3.3, 4.677, 13.693], [2.112, 9.333, 16.745], [8.459, 6.156, 18.872], [6.692, 4.53, 16.37], [9.208, 2.452, 16.808], [9.608, 7.375, 17.129], [10.457, 9.51, 16.028], [2.426, 3.834, 14.714], [8.491, 10.018, 14.992], [6.872, 4.049, 14.895], [2.253, 5.624, 13.042], [10.01, 0.59, 17.448], [0.732, 3.851, 14.556], [8.885, 6.049, 17.366], [3.389, 9.44, 17.513], [0.691, 2.558, 19.222], [5.978, 10.292, 14.952], [7.464, 1.608, 13.943], [0.313, 2.614, 15.389], [0.826, 10.078, 14.267], [4.312, 8.208, 17.442], [9.765, 4.777, 17.375], [4.472, 5.33, 14.251], [3.452, 9.824, 13.866], [7.364, 0.504, 15.11]]}, "structure_after_r2SCAN": {"cell_angstrom": [10.5, 10.5, 30.0], "elements": "O O O Si O Si Si Si O O O O O O Si O Si Si O O O O O O Si O Si O O Si Si Si O Si O O O Si Si O O O O O O O O Si O O O Si O Si O O O O O O Si O Si O Si O Si O Si O Si O O O O O O O Hf O O O O O O Hf Hf Hf O Hf O Hf O O Hf O O O O O O O O O O Hf O O Hf O O O O Hf O Hf Hf O O O O Hf O Hf O O Hf O O O Hf Hf O O Hf Hf Hf Hf O Hf Hf O O Hf O P O O P Dy O Dy O O O O O P P P O O O O O O O O O P", "tags": "10100011111111100111100011000101010111110011101110101110000000100111000011211211212212221111122212121121122211221111222221211221111121222221222111111111111111111111111111", "positions_angstrom": [[6.009, 7.619, 11.318], [4.009, 0.845, 5.719], [3.684, 3.715, 12.537], [4.506, 9.771, 5.834], [3.148, 3.468, 6.186], [2.521, 4.906, 6.782], [3.104, 5.023, 9.709], [9.089, 2.973, 9.228], [3.679, 8.655, 11.014], [1.779, 5.648, 10.354], [6.356, 3.468, 12.277], [1.484, 8.312, 9.57], [2.863, 3.417, 9.858], [8.744, 8.867, 9.672], [4.953, 10.454, 13.66], [4.399, 2.02, 8.079], [7.486, 9.611, 6.025], [4.151, 2.467, 9.614], [7.556, 3.607, 17.366], [4.087, 1.53, 10.965], [10.298, 5.407, 11.925], [7.993, 0.663, 5.884], [10.472, 0.589, 6.268], [8.596, 8.468, 5.611], [5.245, 9.026, 11.111], [6.904, 5.413, 10.366], [9.773, 7.464, 6.166], [3.448, 8.718, 5.122], [9.188, 4.302, 8.296], [3.746, 2.103, 12.457], [3.411, 1.947, 6.781], [6.628, 3.858, 10.687], [0.634, 7.739, 5.277], [10.109, 3.791, 11.933], [2.069, 1.305, 7.439], [2.406, 1.52, 13.091], [1.694, 10.084, 11.71], [2.058, 8.682, 10.998], [1.26, 6.088, 11.805], [10.201, 3.091, 10.468], [2.666, 6.396, 6.074], [0.243, 10.16, 8.664], [9.648, 8.016, 10.504], [5.389, 3.443, 9.814], [4.146, -0.046, 17.545], [9.349, 5.873, 6.094], [5.724, 9.806, 9.778], [2.052, 10.46, 13.237], [1.363, 7.651, 12.062], [8.902, 1.745, 8.162], [4.878, 1.571, 13.52], [9.834, 4.478, 6.807], [4.336, 5.783, 10.423], [7.385, 3.05, 13.423], [8.788, 3.516, 12.854], [1.863, 9.152, 6.962], [10.144, 7.732, 7.743], [6.03, 9.548, 5.252], [9.42, 3.087, 6.002], [0.948, 4.583, 6.956], [9.185, 1.55, 6.562], [3.348, 5.159, 8.14], [5.748, 6.542, 10.152], [7.209, 9.273, 7.588], [2.166, 7.961, 5.848], [5.69, 9.906, 12.37], [-0.136, 8.62, 9.104], [7.8, 2.919, 10.18], [1.078, 0.036, 7.324], [4.611, 9.432, 7.431], [5.838, 8.989, 8.386], [5.655, 7.423, 8.774], [9.083, 2.311, 19.013], [3.533, 7.545, 20.953], [2.12, 4.034, 24.692], [7.362, 1.145, 16.379], [8.708, 0.534, 20.804], [4.559, 0.525, 24.742], [10.141, 0.445, 19.295], [6.258, 4.047, 20.908], [2.155, 2.288, 22.735], [7.861, 5.778, 16.341], [2.119, 0.534, 24.688], [7.372, 7.529, 24.693], [1.006, 0.51, 21.056], [5.997, 4.028, 23.219], [0.748, 4.031, 23.216], [8.665, 5.777, 24.316], [1.332, 4.008, 21.003], [7.651, 2.283, 20.573], [5.936, 9.292, 19.322], [2.286, 5.922, 20.64], [6.27, 5.898, 19.064], [4.562, 4.027, 24.743], [5.996, 0.526, 23.22], [9.81, 0.53, 24.744], [0.758, 3.282, 12.958], [2.157, 9.279, 22.734], [8.767, 7.47, 20.88], [9.812, 4.029, 24.742], [8.832, 9.222, 19.06], [0.96, 7.555, 21.084], [10.128, 2.282, 22.926], [6.318, 2.2, 19.035], [0.818, 5.843, 19.258], [8.663, 9.277, 24.318], [10.133, 9.282, 22.929], [4.88, 2.277, 22.929], [7.515, 9.292, 20.605], [3.809, 5.44, 19.431], [7.407, 5.78, 22.733], [10.131, 5.78, 22.923], [0.833, 9.24, 19.193], [5.295, 4.078, 18.906], [6.244, 7.473, 21.073], [10.376, 3.964, 19.394], [8.662, 2.279, 24.319], [4.882, 9.276, 22.926], [7.408, 9.274, 22.736], [7.371, 4.031, 24.689], [2.121, 7.528, 24.686], [5.031, 0.67, 19.26], [2.158, 5.776, 22.73], [10.12, 7.628, 19.41], [3.207, 8.644, 18.898], [4.882, 5.777, 22.926], [0.746, 0.533, 23.219], [6.228, 0.616, 21.064], [3.488, 0.366, 20.526], [3.887, 2.659, 19.462], [2.274, 9.219, 20.631], [2.33, 2.116, 20.601], [9.813, 7.527, 24.739], [8.886, 4.138, 20.747], [0.748, 7.528, 23.214], [6.0, 7.526, 23.219], [3.412, 5.776, 24.315], [3.412, 2.279, 24.318], [4.562, 7.526, 24.743], [7.558, 5.806, 20.632], [3.413, 9.276, 24.317], [7.405, 2.278, 22.736], [7.368, 0.528, 24.689], [4.913, 7.43, 19.367], [5.467, 4.633, 16.814], [3.308, 4.705, 13.702], [2.324, 8.933, 16.557], [8.756, 5.977, 18.788], [6.878, 4.423, 16.306], [9.255, 2.237, 16.666], [9.895, 7.146, 17.042], [10.596, 9.308, 15.892], [2.424, 3.864, 14.725], [8.549, 9.91, 15.033], [7.069, 3.891, 14.879], [2.266, 5.621, 13.022], [10.202, 0.415, 17.321], [0.747, 3.832, 14.499], [9.143, 5.842, 17.274], [3.566, 9.012, 17.375], [1.026, 2.279, 19.12], [6.022, 10.183, 14.888], [7.568, 1.489, 13.932], [0.346, 2.566, 15.315], [0.89, 10.115, 14.25], [4.665, 7.94, 17.262], [9.97, 4.541, 17.289], [4.457, 5.36, 14.308], [3.486, 9.816, 13.837], [7.401, 0.378, 15.076]]}, "notes_on_the_results": {"known_limit": "Where our DFT code holds a lanthanide's 4f shell in the core, it uses pslibrary's PAW files with an added f projector. That projector was set by agreement with VASP, so a repeat in VASP isn't wholly independent. "}, "run_times": ["melt and quench of 2 cells with the learned potential PET-MAD, 64 runs (170 atoms): 3,767 to 6,128 s each on 4 vCPUs (AMD EPYC).", "r²SCAN relaxation in our DFT code, 128 runs (170 atoms): 126 to 942 s each on 16 vCPUs (AMD EPYC, Intel Xeon).", "HSE06 single point in our DFT code, 4 runs (170 atoms): 458 to 932 s each on 16 vCPUs (AMD EPYC, Intel Xeon)."]}